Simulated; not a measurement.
{"material": "amorphous La₀.₈Ga₀.₂O₁.₅ on 4H-SiC", "family": "amorphous insulators on GaN and silicon carbide", "design": {"channel": "4H-SiC", "host": "La", "guest": "Ga", "share": 0.2, "nitrogen": 0}, "what": "one cell of amorphous La₀.₈Ga₀.₂O₁.₅", "formula": "Ga8La32O60", "method": "Quenched from the melt with the learned potential PET-MAD, which also gave the vibrations, and relaxed with its cell in r²SCAN (our DFT code). The gap with vibrations is from one snapshot, so its difference from the gap at rest is noisy. A gap is at Γ. It passes over one filled level for every 20 anions, and up to as many empty ones that are spread over fewer than ten atoms. The optical permittivity is from r²SCAN in VASP.", "check_against_measurements": {"summary": "Barriers for holes were compared with 18 photoemission values from three groups, mostly of simple oxides on GaN. A change of insulator within one group's values was 0.63 eV off, against 1.03 eV for predicting no change, but among the metal oxides alone it was hardly better than predicting no change. Barriers for electrons failed the same check (1.6 eV off, no better than no change), and oxynitrides, the interface's own dipole and the other properties are unchecked.", "properties": {"barrier for holes": {"bar": "missed, with an error in a change of 0.63 eV, where 0.5 was allowed and predicting no change gives 1.03", "least_change_taken_as_resolved": "0.65 eV"}}, "failed": {"barrier for electrons": "an error in a change of 1.63 eV, against a bar of 0.50 and 1.60 for predicting no change"}}, "known_limit": "Against 12 measured cases on GaN and SiC, ten of this method's conduction edges were within about 0.8 eV, as often high as low. MgO's was about 3 eV too low, and that of an oxide of Al and Ti 1.5 eV too high. So a change in the barrier for electrons between insulators was no better than predicting none.", "caveats": ["By our own rule, a cell is partly crystallised if its cations' strongest Bragg peak is over half a perfect crystal's. Glassy ones have 0.15 to 0.4 of it, and some lie between.", "The hybrid's gaps of these glasses can miss those of real films by about 2 eV either way. Silica's is 9.9 eV against a measured 8.9 (Afanas'ev and Stesmans, 2000), and MgO's barriers on GaN are 2.3 eV for holes and 0.1 for electrons, against a measured 1.2 and 2.8 (Supardan and colleagues, 2019)."], "quench_ps": 14.7, "partly_crystallised": false, "density_g_cm3": 5.938, "optical_permittivity_zz": 4.016, "gap_ev": {"r2scan": 3.419, "hse06": 4.391, "dielectric_dependent_pbe0": 5.116, "dielectric_dependent_pbe0_with_vibrations": 4.997}, "cations": {"Ga": {"anions_around": 4.0, "median_bond_angstrom": 1.852}, "La": {"anions_around": 6.469, "median_bond_angstrom": 2.456}}, "largest_force_left_ev_angstrom": 0.036, "structure_from_learned_potential": {"lattice_angstrom": [[11.809, 0.0, 0.0], [0.0, 11.809, 0.0], [0.0, 0.0, 11.809]], "sites_fractional": [["La", 0.3403, 0.6297, 0.2412], ["La", 0.5261, 0.3823, 0.0666], ["O", 0.449, 0.0774, 0.7349], ["Ga", 0.5506, 0.4621, 0.3587], ["Ga", 0.5977, 0.7288, 0.3284], ["O", 0.8478, 0.0296, 0.8466], ["La", 0.842, 0.8932, 0.9999], ["Ga", 0.8631, 0.9377, 0.722], ["O", 0.7394, 0.2636, 0.8133], ["O", 0.5479, 0.9978, 0.2219], ["La", 0.236, 0.9191, 0.38], ["O", 0.7337, 0.689, 0.2711], ["La", 0.0726, 0.6102, 0.1274], ["La", 0.0213, 0.0899, 0.1978], ["O", 0.3795, 0.9646, 0.0025], ["O", 0.8261, 0.2342, 0.5374], ["O", 0.2212, 0.9388, 0.5846], ["La", 0.3349, 0.5943, 0.8773], ["O", 0.7338, 0.705, 0.6329], ["O", 0.3413, 0.2975, 0.6413], ["La", 0.1231, 0.1198, 0.5588], ["La", 0.6462, 0.1039, 0.8237], ["La", 0.8622, 0.3478, 0.9361], ["O", 0.5843, 0.2662, 0.6014], ["O", 0.2739, 0.1422, 0.4221], ["O", 0.6876, 0.3881, 0.384], ["O", 0.4803, 0.7709, 0.2404], ["O", 0.7493, 0.3847, 0.1077], ["La", 0.5367, 0.8638, 0.0676], ["O", 0.5182, 0.2644, 0.8931], ["La", 0.3939, 0.6901, 0.5627], ["O", 0.8385, 0.9611, 0.1954], ["Ga", 0.679, 0.2618, 0.4804], ["O", 0.2696, 0.7204, 0.4146], ["Ga", 0.6557, 0.8338, 0.5923], ["La", 0.904, 0.371, 0.2793], ["La", 0.9267, 0.8026, 0.2842], ["La", 0.0923, 0.5934, 0.446], ["O", 0.468, 0.5259, 0.6643], ["La", 0.8474, 0.0493, 0.4578], ["O", 0.5413, 0.2205, 0.1558], ["O", 0.9408, 0.7232, 0.4669], ["La", 0.7748, 0.592, 0.0924], ["La", 0.3365, 0.2242, 0.8288], ["La", 0.6156, 0.6805, 0.8261], ["La", 0.4366, 0.1389, 0.5436], ["O", 0.9535, 0.3935, 0.7344], ["O", 0.2654, 0.5073, 0.5331], ["O", 0.5241, 0.8104, 0.6708], ["O", 0.3232, 0.3195, 0.1461], ["O", 0.0244, 0.9984, 0.3835], ["O", 0.9342, 0.571, 0.2714], ["O", 0.2436, 0.4138, 0.8689], ["O", 0.9859, 0.2109, 0.0126], ["O", 0.0685, 0.6075, 0.6594], ["O", 0.1481, 0.195, 0.7385], ["O", 0.7688, 0.5376, 0.8826], ["La", 0.8871, 0.6042, 0.736], ["Ga", 0.3943, 0.4246, 0.5705], ["O", 0.029, 0.9663, 0.0373], ["O", 0.2626, 0.6629, 0.0551], ["La", 0.783, 0.5947, 0.4613], ["O", 0.9141, 0.8032, 0.7844], ["O", 0.0794, 0.2827, 0.2347], ["O", 0.8584, 0.1771, 0.2983], ["O", 0.9281, 0.4568, 0.4756], ["La", 0.3704, 0.1223, 0.1349], ["La", 0.1463, 0.4047, 0.68], ["O", 0.7568, 0.4714, 0.6294], ["O", 0.1106, 0.3094, 0.5084], ["O", 0.2243, 0.1608, 0.9814], ["O", 0.7326, 0.9631, 0.6363], ["O", 0.6893, 0.7513, 0.9928], ["O", 0.2208, 0.0084, 0.2002], ["O", 0.5071, 0.5111, 0.2188], ["O", 0.9171, 0.7273, 0.0867], ["O", 0.4593, 0.7633, 0.9024], ["O", 0.9764, 0.9962, 0.6332], ["La", 0.0537, 0.0844, 0.8737], ["La", 0.3696, 0.9034, 0.7915], ["O", 0.174, 0.9111, 0.8463], ["O", 0.5167, 0.5241, 0.9064], ["O", 0.6481, 0.8515, 0.4294], ["O", 0.4405, 0.3761, 0.4275], ["La", 0.1992, 0.8759, 0.0523], ["O", 0.5574, 0.6106, 0.4278], ["La", 0.7001, 0.1234, 0.1773], ["La", 0.1523, 0.3331, 0.0477], ["La", 0.6109, 0.3992, 0.754], ["Ga", 0.5589, 0.9756, 0.3726], ["O", 0.2893, 0.7241, 0.7261], ["O", 0.1829, 0.5169, 0.2779], ["O", 0.6643, 0.0134, 0.0035], ["O", 0.1189, 0.7831, 0.2351], ["Ga", 0.876, 0.37, 0.5994], ["O", 0.6412, 0.1124, 0.4162], ["O", 0.9842, 0.4625, 0.0436], ["La", 0.1054, 0.8142, 0.6829], ["La", 0.2365, 0.3297, 0.3545], ["O", 0.4307, 0.9575, 0.4511]]}, "structure_after_r2scan": {"lattice_angstrom": [[12.112, -0.057, -0.119], [-0.057, 11.882, 0.073], [-0.119, 0.073, 11.588]], "sites_fractional": [["La", 0.3453, 0.6116, 0.2419], ["La", 0.5684, 0.3829, 0.0496], ["O", 0.4491, 0.0795, 0.7321], ["Ga", 0.5427, 0.4489, 0.3529], ["Ga", 0.5855, 0.7234, 0.3231], ["O", 0.8424, 0.0337, 0.8382], ["La", 0.8405, 0.9026, 0.0008], ["Ga", 0.8662, 0.9379, 0.7182], ["O", 0.7276, 0.28, 0.8509], ["O", 0.5496, 0.9975, 0.2245], ["La", 0.2414, 0.9119, 0.3848], ["O", 0.7201, 0.6909, 0.2687], ["La", 0.0695, 0.6259, 0.1324], ["La", 0.0238, 0.088, 0.1993], ["O", 0.3816, 0.9735, 0.9963], ["O", 0.8269, 0.2339, 0.5407], ["O", 0.2258, 0.9267, 0.5872], ["La", 0.3436, 0.5955, 0.884], ["O", 0.7186, 0.6907, 0.6298], ["O", 0.3344, 0.2919, 0.6386], ["La", 0.1315, 0.1147, 0.5652], ["La", 0.6439, 0.1173, 0.8229], ["La", 0.8776, 0.3639, 0.9296], ["O", 0.596, 0.2545, 0.612], ["O", 0.2702, 0.1421, 0.4226], ["O", 0.6782, 0.3807, 0.3835], ["O", 0.474, 0.7616, 0.2255], ["O", 0.7614, 0.3923, 0.1061], ["La", 0.5363, 0.8709, 0.064], ["O", 0.5128, 0.2793, 0.8756], ["La", 0.3989, 0.6849, 0.5653], ["O", 0.8393, 0.9679, 0.1964], ["Ga", 0.6823, 0.2577, 0.485], ["O", 0.2915, 0.7164, 0.4067], ["Ga", 0.6573, 0.8258, 0.5871], ["La", 0.9122, 0.3724, 0.2625], ["La", 0.9094, 0.8038, 0.2978], ["La", 0.0862, 0.6035, 0.4409], ["O", 0.461, 0.5181, 0.662], ["La", 0.8563, 0.0589, 0.4582], ["O", 0.5413, 0.2187, 0.1347], ["O", 0.919, 0.7088, 0.4813], ["La", 0.7803, 0.6031, 0.0945], ["La", 0.3374, 0.2208, 0.8352], ["La", 0.6207, 0.6873, 0.8289], ["La", 0.4377, 0.1474, 0.5391], ["O", 0.9565, 0.3943, 0.7322], ["O", 0.2576, 0.4973, 0.5245], ["O", 0.5279, 0.8135, 0.6679], ["O", 0.3061, 0.3084, 0.179], ["O", 0.0234, 0.0026, 0.3886], ["O", 0.9113, 0.5762, 0.2659], ["O", 0.2488, 0.4162, 0.8737], ["O", 0.9894, 0.2183, 0.0069], ["O", 0.0716, 0.612, 0.6593], ["O", 0.151, 0.1983, 0.7473], ["O", 0.7774, 0.5495, 0.8758], ["La", 0.8865, 0.6112, 0.7158], ["Ga", 0.3845, 0.4205, 0.5686], ["O", 0.0334, 0.9668, 0.0352], ["O", 0.2567, 0.669, 0.061], ["La", 0.7753, 0.5785, 0.4463], ["O", 0.9149, 0.8032, 0.7817], ["O", 0.0771, 0.2764, 0.2383], ["O", 0.8596, 0.1811, 0.2921], ["O", 0.9335, 0.4565, 0.4653], ["La", 0.3686, 0.1288, 0.1502], ["La", 0.1458, 0.4038, 0.6841], ["O", 0.7646, 0.4605, 0.6193], ["O", 0.0969, 0.298, 0.5205], ["O", 0.2267, 0.1635, 0.9947], ["O", 0.7451, 0.9498, 0.6181], ["O", 0.6918, 0.763, 0.9948], ["O", 0.2232, 0.9957, 0.2031], ["O", 0.5041, 0.4931, 0.2067], ["O", 0.9158, 0.7407, 0.0934], ["O", 0.4613, 0.7663, 0.9022], ["O", 0.9844, 0.0006, 0.6423], ["La", 0.0493, 0.0903, 0.8729], ["La", 0.3748, 0.9037, 0.7814], ["O", 0.1806, 0.9183, 0.843], ["O", 0.5269, 0.5314, 0.9044], ["O", 0.6328, 0.8427, 0.4252], ["O", 0.4372, 0.3659, 0.4301], ["La", 0.2103, 0.887, 0.0403], ["O", 0.5435, 0.5999, 0.4173], ["La", 0.6983, 0.1217, 0.1811], ["La", 0.1574, 0.336, 0.0558], ["La", 0.6154, 0.4078, 0.7443], ["Ga", 0.5605, 0.9765, 0.3782], ["O", 0.2926, 0.7184, 0.7294], ["O", 0.1704, 0.5169, 0.2725], ["O", 0.6654, 0.0188, 0.0002], ["O", 0.0905, 0.759, 0.289], ["Ga", 0.8881, 0.3687, 0.5898], ["O", 0.6463, 0.1122, 0.4143], ["O", 0.9928, 0.4648, 0.0614], ["La", 0.1085, 0.8123, 0.6915], ["La", 0.2249, 0.3303, 0.3649], ["O", 0.4308, 0.9683, 0.4494]]}, "run_times": ["r²SCAN and HSE06 on the channel's crystal in our DFT code (8 atoms): 8 s on 16 vCPUs (Intel Xeon).", "melt, quench and vibrations of the glass with PET-MAD, 6 runs (100 atoms): 1,781 to 2,441 s each on 4 vCPUs (AMD EPYC).", "r²SCAN relaxation of the glass in our DFT code, 6 runs (100 atoms): 227 to 1,000 s each on 16 vCPUs (AMD EPYC, Intel Xeon).", "levels of the glass in our DFT code, once with HSE06 and twice with dielectric-dependent PBE0, 6 runs (100 atoms): 299 to 609 s each on 16 vCPUs (AMD EPYC).", "melt and quench of the insulator on the channel with PET-MAD, 10 runs (270 atoms): 786 to 2,167 s each on 16 vCPUs (AMD EPYC, Intel Xeon).", "r²SCAN relaxation of the stack in our DFT code, 10 runs (366 atoms): 319 to 1,070 s each on 16 vCPUs (AMD EPYC, Intel Xeon)."]}